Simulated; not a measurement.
{"reaction": "SnMe → Sn + Me", "what": "Loss of Me from methyltin as a radical, in the gas", "ligands": {"Me": "methyl"}, "about": "Each species is calculated as one uncharged molecule in vacuum, in its lowest form found, whatever its form in a real solid, liquid or vapour. Molecules are chosen to fill series, and some have never been made.", "series": ["Loss of Me from MMe as a radical, in the gas", "Loss of X from SnX as a radical, in the gas", "Loss of Me from SnMeₙ as a radical, in the gas"], "method": {"program": "The DFT code, in Gaussian basis sets, with all electrons and scalar relativity (X2C).", "structures": "Shapes, conformers and spins were searched with the learned potential OrbMol-v2. The lowest few of each spin were then relaxed in PBE0-D3(BJ), which also gave the harmonic vibrations. That used x2c-TZVPPall on C and H, and the energies' basis on other atoms.", "energies": "Single points on those structures, each with a search for lower electronic states, in x2c-TZVPPall (quadruple zeta from K on) with added diffuse functions, and with no counterpoise correction. Open shells are unrestricted, and so is a singlet where that lowers it. Each species has the spin that is lowest in ωB97M-V, which is the main method. ωB97M(2) is a double hybrid.", "CCSD(T)": "On restricted Hartree–Fock orbitals, in x2c-TZVPPall, plus MP2's change on going to x2c-QZVPPall with added diffuse functions. Hf to Hg instead have cc-pwCVTZ-PP and cc-pwCVQZ-PP, with core potentials. The valence is correlated, with any shells just under it, and the rest is frozen. It isn't extrapolated to a complete basis.", "thermal_terms": "An ideal gas at 1 bar, of rigid rotors with PBE0-D3(BJ)'s unscaled harmonic vibrations. The entropy of modes under about 100 cm⁻¹ is damped by Grimme's formula. Only one conformer counts, so entropies and free energies of floppy molecules are rough. All the methods share these terms, and the spin–orbit shift.", "charges_and_bond_orders": "Intrinsic charges and spin populations come from the DFT code's own form of intrinsic atomic orbitals, and bond orders are Wiberg–Mayer indices in similar orbitals.", "spin_orbit_coupling": "Only degenerate radicals' first-order lowering is counted, from their PBE0 orbitals, or for a free atom from the DFT code's built-in PBE atom."}, "check_against_measurements": "On 36 measured main-group bond enthalpies (nearly all to H, halogens or alkyls, and none of them to Ga or In), ωB97M-V is off by a mean of 10 kJ/mol (3.1%), and passes the marks that were set beforehand. Its changes between like molecules are 18% off, and 40 of the 40 clear ones have the right sign. The other methods' mean errors are PBE0-D3(BJ) 4.7% on 39, r²SCAN-D4 5.4% on 39, ωB97M(2) 3.3%, CCSD(T) 3.3% on 38. Cases that the two ωB97M functionals were probably fitted to don't count for those.", "check_of_the_search": "Of 139 random reactions that were searched again, with 2.5 times the effort and other random starts, 0 of 263 species and 2 of 32 saddles came out over 4 kJ/mol lower. The largest fall in a barrier was 41 kJ/mol (13%). The reaction enthalpies moved by a mean of 0.1 kJ/mol (0.04%). That leaves out 1 whose repeat hadn't ended.", "doubts": ["SnMe has a degenerate ground state, whose spin–orbit lowering (about 13 kJ/mol to first order) is treated only roughly, and may be missed in part or wholly. Every method shares that error.", "Sn has a degenerate ground state, whose spin–orbit lowering (about 31 kJ/mol to first order) is treated only roughly, and may be missed in part or wholly. Every method shares that error."], "products_less_reactants": {"enthalpy_at_298_K_kJ_per_mol": {"ωB97M-V": 209.9, "PBE0-D3(BJ)": 206.7, "r²SCAN-D4": 195.5, "ωB97M(2)": 210.3, "CCSD(T)": 203.6}, "agreement": "The 5 values agree on its sign. They span 15 kJ/mol, or 7% of ωB97M-V's.", "its_parts_kJ_per_mol": {"ωB97M-V electronic energy": 232.9, "spin–orbit shift": -18.1, "PBE0-D3(BJ) zero-point energy": -9.8, "heating to 298 K": 4.9}, "PBE0-D3(BJ)_entropy_at_298_K_J_per_mol_K": 99, "ωB97M-V_Gibbs_energy_at_1_bar_kJ_per_mol": {"298 K": 180, "500 K": 160, "700 K": 139}, "D3(BJ)_dispersion's_part_of_PBE0's_value_kJ_per_mol": 4.8}, "the_broken_bond_in_PBE0-D3(BJ)": {"ligand": "Me", "distances_Å": {"Sn–C": 2.191}, "bond_order": 0.96, "relaxed_force_constant_N_per_m": 176, "ligand's_intrinsic_charge_e": -0.3, "ligand's_Bader_charge_e": -0.44, "electronic_energy_to_part_the_unrelaxed_fragments_kJ_per_mol": 263, "their_relaxation_afterwards_kJ_per_mol": {"the rest": 0, "the ligand": -34}}, "ceilings_on_the_rate": {"method": "A rough ceiling, as no path was searched: the equilibrium constant, times the rate at which the two products would rejoin if every collision of hard spheres 5 Å across did so, and at most kT/h. A barrier to rejoining, a change of spin or the need to line up makes the real rate lower, perhaps by powers of ten. It's the forward rate alone, in the high-pressure limit, so a small molecule at a reactor's pressure can be far slower, and a surface far faster. The rates aren't checked against measurements, and an error of 10 kJ/mol changes one 8-fold at 300 °C. The methods share their entropies, whose error can be tenfold too, and isn't in the spread.", "200 °C": {"log10_of_the_rate_per_s": {"ωB97M-V": -7.9, "PBE0-D3(BJ)": -7.6, "r²SCAN-D4": -6.3, "ωB97M(2)": -8.0, "CCSD(T)": -7.2}, "spread_across_methods_in_powers_of_ten": 1.6, "in_ωB97M-V": {"set_by": "the products' parting", "ΔH_kJ_per_mol": 211, "log10_of_the_prefactor_of_exp(−ΔH/RT)_per_s": 15.4}}, "300 °C": {"log10_of_the_rate_per_s": {"ωB97M-V": -3.9, "PBE0-D3(BJ)": -3.6, "r²SCAN-D4": -2.6, "ωB97M(2)": -3.9, "CCSD(T)": -3.3}, "spread_across_methods_in_powers_of_ten": 1.4, "in_ωB97M-V": {"set_by": "the products' parting", "ΔH_kJ_per_mol": 212, "log10_of_the_prefactor_of_exp(−ΔH/RT)_per_s": 15.4}}, "400 °C": {"log10_of_the_rate_per_s": {"ωB97M-V": -1.1, "PBE0-D3(BJ)": -0.8, "r²SCAN-D4": 0.1, "ωB97M(2)": -1.1, "CCSD(T)": -0.6}, "spread_across_methods_in_powers_of_ten": 1.2, "in_ωB97M-V": {"set_by": "the products' parting", "ΔH_kJ_per_mol": 213, "log10_of_the_prefactor_of_exp(−ΔH/RT)_per_s": 15.4}}}, "species": [{"species": "SnMe", "name": "methyltin", "formula": "CH3Sn", "spin": "doublet", "⟨S²⟩_in_ωB97M-V": 0.753, "spins_tried": ["doublet", "quartet"], "starts_relaxed": {"by the learned potential": 34, "by DFT, until clearly higher": 6}, "in_PBE0-D3(BJ)": {"bonds_to_the_centre": [{"ligand": "Me", "count": 1, "distances_Å": {"Sn–C": 2.191}, "bond_order": 0.96, "relaxed_force_constant_N_per_m": 176, "ligand's_intrinsic_charge_e": -0.3}], "centre's_charge_e": {"intrinsic": 0.3, "Bader": 0.44}, "centre's_intrinsic_spin_population": 1.0, "dipole_moment_D": 0.4, "highest_filled_level_eV": -4.58, "orbital_gap_eV": 1.86, "zero_point_energy_kJ_per_mol": 88.0, "entropy_at_298_K_J_per_mol_K": 264, "strongest_harmonic_infrared_bands_[cm⁻¹,km/mol]": [[476, 40], [561, 11], [1438, 12], [3024, 10], [3110, 14]], "atoms_Å": "Sn 0.000 0.000 0.000; C 2.003 -0.368 0.808; H 2.437 -1.181 0.215; H 1.979 -0.692 1.850; H 2.657 0.500 0.707"}}, {"species": "Sn", "name": "tin atom", "formula": "Sn", "spin": "triplet", "⟨S²⟩_in_ωB97M-V": 2.003, "spins_tried": ["singlet", "triplet"], "electronic_energies_of_other_low_spins_over_this_one_kJ_per_mol": {"broken-symmetry singlet (a mixture of spins, with ⟨S²⟩ = 1.01 in ωB97M-V)": {"ωB97M-V": 21.4, "PBE0-D3(BJ)": 25.5, "r²SCAN-D4": 20.5, "ωB97M(2)": 26.9}}, "in_PBE0-D3(BJ)": {"centre's_intrinsic_spin_population": 2.0, "dipole_moment_D": 0.0, "highest_filled_level_eV": -5.04, "orbital_gap_eV": 1.82, "zero_point_energy_kJ_per_mol": 0.0, "entropy_at_298_K_J_per_mol_K": 168, "atoms_Å": "Sn 0.000 0.000 0.000"}}, {"species": "Me", "name": "methyl radical", "formula": "CH3", "smiles": "[CH3]", "spin": "doublet", "⟨S²⟩_in_ωB97M-V": 0.753}], "run_times": ["search over shapes, conformers and spins, with the learned potential OrbMol-v2, 2 runs (4 to 5 atoms): 14 to 21 s each on 4 vCPUs (AMD EPYC).", "PBE0-D3(BJ) relaxations and vibrations, in the DFT code, 3 runs (1 to 5 atoms): 14 to 149 s each on 4 vCPUs (AMD EPYC, Intel Xeon).", "single points in four functionals, with PBE0's charges and bond orders, in the DFT code, 4 runs (1 to 5 atoms): 11 to 51 s each on 4 vCPUs (AMD EPYC).", "PBE0 single points without and with spin–orbit coupling, in the DFT code, 3 runs (1 to 5 atoms): 3 to 24 s each on 4 vCPUs (AMD EPYC).", "CCSD(T) in a triple-zeta basis, and MP2 in a quadruple-zeta one, in the DFT code (5 atoms): 40 s on 8 vCPUs (AMD EPYC).", "CCSD(T) in a triple-zeta basis, and MP2 in a quadruple-zeta one, in the DFT code, 2 runs (1 to 4 atoms): 4 to 5 s each on 4 vCPUs (AMD EPYC).", "PBE0-D3(BJ) single points of the two unrelaxed fragments, in the DFT code (1 atoms): 6 s on 4 vCPUs (AMD EPYC)."]}